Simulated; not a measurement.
{"property": "binding energies and charge levels of a defect pair", "host": "SiGe, ordered as zinc blende (the real alloy is random)", "formula": "SiGe", "space_group": "F-43m", "defect": "Sn on a site of Ge next to an interstitial H", "symbol": "Sn_Ge–H_i", "method": "The defects' values and the gaps are calculated by DFT, and not measured. The main ones are the hybrid HSE06's, with r²SCAN's beside them where those were obtained. The program is the DFT code, a plane-wave PAW code, at 420 eV, with one mean-value k-point in each supercell. In every functional the cell is held at r²SCAN's lattice, and the host's sites and the distances between them are r²SCAN's. At each charge r²SCAN relaxed many starts in the small cell (sites, bonds made or broken, spins and random moves), and the best of those in the main cell. HSE06 then relaxed the best few at the charges that might be stable, with further starts where a carrier might settle on one atom. In the main cell the lowest states' energies add r²SCAN's change from that k-point to a 2×2×2 mesh. Charged cells have Kumagai and Oba's correction (Phys. Rev. B 89, 195205), by our own code, with the static permittivity. Band edges are the perfect crystal's in the same functional, a hybrid's from a coarse mesh plus r²SCAN's change to a fine one, and they aren't shifted to the measured gap. As a check of the size, r²SCAN's lowest structures were relaxed again in the large cell. There is no spin–orbit coupling, dispersion term or vibrational energy. Each run's spin is collinear and fixed. Open shells with no net spin were tried only on dangling bonds in a covalent crystal, or where some moments had turned over by themselves. Holes on separate anions were mostly tried only with parallel spins, so their net spin is undecided.", "known_error": "Against 60 measured levels of pairs, most of them in Si and none a deep one in an oxide, this method's HSE06 missed by 0.09 eV on average and by at most 0.42, so close levels or spins may be in the wrong order, and 14 of the 60 came out metastable or at or beyond a band's edge. Against 18 measured binding energies HSE06 missed by 0.21 eV on average and by at most 0.74, nearly always binding too strongly. Other functionals' values weren't checked against measurements. Levels in wide-gap oxides and nitrides are probably less sure, since they move with the share of exact exchange. The large cell moved about 95% of r²SCAN's levels and bindings by 0.09 eV or less, though it tends to move a layered host's further. Searching 61 defects again, with three times the random moves, found a lower state in HSE06 for 5 of them, by 0.2 to 0.5 eV, and at 7 of 183 stable charges.", "definitions": "The two parts are nearest neighbours of their kinds of site, and an interstitial lies beside its partner or on an atom beside it. A binding energy is the separate parts' energy less the pair's, so it's positive where they attract. At a fixed charge the parts share it in the cheapest way that their counted states allow, which may leave a hole (h⁺) or an electron (e⁻) to the crystal. At a given Fermi level each has its own stable charge, and electrons come and go at that level. A neutral defect is the lowest of its neutral state and its charged ones with their carriers given to the crystal, at the band's edge or self-trapped. Each charge has the lowest sites, shape and spin that were found for it, so a level may join states on unlike sites. Levels are thermodynamic. Stable charges, structures and unlabelled values are HSE06's. A level at or just beyond an edge is of a localised state, and may lie inside the real gap, above all where HSE06's is too narrow. Another functional's values are for the same charges, from its own valence band, and may lie outside its own gap. They're left out where no such state was obtained in it, or its lowest isn't counted. A state isn't counted if a carrier has over 30% of its weight spread on the far half of the atoms, so shallow, hydrogen-like levels are missing, and such a donor or acceptor shows as charged across the gap. Nor is one in which the host breaks down at an extreme charge, by joining its anions with more holes than the parts bring or by further atoms leaving their sites, though most that have a milder charge's shape do count, as do most pairs with v_O at +2. Such states weren't searched in full. A state's energy is its cell's less the perfect cell's, with its electrons exchanged at the valence band's top and no reservoir for its atoms. Its nearest atoms are in Å from its middle. An atom's moment is the spin in its share of the cell, which can be a neighbour's dangling bond's. A small v is a vacancy.", "notes_with_values_in_HSE06_unless_they_name_another_method": ["Some of these results are doubtful; see the notes after them."], "band_gap_eV": {"HSE06": 1.1, "r2SCAN": 0.77}, "binding_energies": {"at_fixed_charge": [{"reaction": "Sn_Ge(0) + H_i(+1) → Sn_Ge–H_i(+1)", "binding_eV": {"HSE06": 0.02, "r2SCAN": 0.02, "r2SCAN_in_the_large_cell": 0.03}}, {"reaction": "Sn_Ge(0) + H_i(-1) → Sn_Ge–H_i(-1)", "binding_eV": {"HSE06": 0.1, "r2SCAN": 0.1, "r2SCAN_in_the_large_cell": 0.1}}], "by_fermi_level_in_HSE06": [{"fermi_level": "the valence band's top", "reaction": "Sn_Ge(0) + H_i(+1) → Sn_Ge–H_i(+1)", "binding_eV": {"HSE06": 0.02}}, {"fermi_level": "mid-gap", "reaction": "Sn_Ge(0) + H_i(-1) → Sn_Ge–H_i(-1)", "binding_eV": {"HSE06": 0.1}}, {"fermi_level": "the conduction band's bottom", "reaction": "Sn_Ge(0) + H_i(-1) → Sn_Ge–H_i(-1)", "binding_eV": {"HSE06": 0.1}}], "between_neutral_defects_in_HSE06": {"binding_eV": {"HSE06": 0.29}, "with_their_carriers_in_the_crystal": []}}, "stable_charges_in_HSE06": [1, -1], "charge_transition_levels": [{"transition": "(+1/-1)", "above_valence_band_eV": {"HSE06": 0.46, "r2SCAN": 0.25, "r2SCAN_in_the_large_cell": 0.25}, "below_conduction_band_in_HSE06_eV": 0.64}], "levels_of_metastable_charges_between": [{"transition": "(+1/0)", "above_valence_band_eV": {"HSE06": 0.53, "r2SCAN": 0.31}, "below_conduction_band_in_HSE06_eV": 0.56}, {"transition": "(0/-1)", "above_valence_band_eV": {"HSE06": 0.38, "r2SCAN": 0.2}, "below_conduction_band_in_HSE06_eV": 0.71}], "parts_alone": {"Sn_Ge": {"stable_charges_in_HSE06": [0], "charge_transition_levels": []}, "H_i": {"stable_charges_in_HSE06": [1, -1], "charge_transition_levels": [{"transition": "(+1/-1)", "above_valence_band_eV": {"HSE06": 0.49, "r2SCAN": 0.29, "r2SCAN_in_the_large_cell": 0.29}, "below_conduction_band_in_HSE06_eV": 0.6}], "levels_of_metastable_charges_between": [{"transition": "(+1/0)", "above_valence_band_eV": {"HSE06": 0.8, "r2SCAN": 0.55, "r2SCAN_in_the_large_cell": 0.52}, "below_conduction_band_in_HSE06_eV": 0.3}, {"transition": "(0/-1)", "above_valence_band_eV": {"HSE06": 0.19, "r2SCAN": 0.03, "r2SCAN_in_the_large_cell": 0.06}, "below_conduction_band_in_HSE06_eV": 0.91}]}}, "states": [{"method": "HSE06, with r²SCAN's change to the finer mesh in its energy", "charge": 1, "stable_for_fermi_levels_eV": [0.0, 0.46], "net_spin_μB": 0, "structure": "One Sn lies 0.50 Å from a 4-fold site of Ge, with 1 H at 1.85 Å and 3 Si at 2.51 to 2.52 Å. One H lies between the sites, with 1 Si at 1.52 Å. Those two atoms are 1.85 Å apart.", "energy_eV": {"HSE06": -1746.866}, "of_which_Kumagai_Oba_correction_eV": 0.124, "nearest_atoms": ["Sn -0.59 0.59 0.40", "H 0.59 -0.59 -0.40", "Si 1.35 -1.35 -1.49", "Si -1.82 1.82 -1.42", "Si -1.82 -1.21 1.65", "Si 1.21 1.82 1.65", "Ge 2.58 -2.58 0.14", "Ge 2.54 0.32 -2.70", "Ge -0.32 -2.54 -2.70"], "next_state_found": {"method": "HSE06, with r²SCAN's change to the finer mesh in its energy", "higher_by_eV": {"HSE06": 0.06}, "net_spin_μB": 0, "structure": "One Sn lies on a 4-fold site of Ge, with 4 Si at 2.53 to 2.54 Å. One H lies between the sites, with 1 Si at 1.56 Å and 1 Ge at 1.68 Å. Those two atoms are 3.39 Å apart. Of the host's other atoms, these have drawn apart: Si–Ge from 2.40 to 3.18 Å."}}, {"method": "HSE06, with r²SCAN's change to the finer mesh in its energy", "charge": 0, "stable_for_fermi_levels_eV": null, "net_spin_μB": 1, "structure": "One H lies between the sites, with 1 Si at 1.56 Å. One Sn lies on a 4-fold site of Ge, with 4 Si at 2.55 to 2.85 Å. Those two atoms are 4.41 Å apart. Its largest moments, in μB, are 0.29 on Sn and 0.10 on H.", "energy_eV": {"HSE06": -1746.334}, "of_which_Kumagai_Oba_correction_eV": 0}, {"method": "HSE06, with r²SCAN's change to the finer mesh in its energy", "charge": -1, "stable_for_fermi_levels_eV": [0.46, 1.1], "net_spin_μB": 0, "structure": "One H lies between the sites, with 1 Si at 1.61 Å. One Sn lies on a 4-fold site of Ge, with 4 Si at 2.56 to 2.73 Å. Those two atoms are 4.33 Å apart.", "energy_eV": {"HSE06": -1745.952}, "of_which_Kumagai_Oba_correction_eV": 0.063, "nearest_atoms": ["H -1.25 1.25 -1.25", "Sn 1.25 -1.25 1.25", "Si -0.32 0.32 -0.32", "Si -2.76 2.76 0.03", "Si -2.76 -0.03 -2.77", "Si 0.03 2.76 -2.77", "Si 2.82 0.02 2.82", "Si -0.02 -2.82 2.82", "Si 2.82 -2.82 -0.02", "Ge -1.42 1.42 1.48", "Ge -1.42 -1.48 -1.42", "Ge 1.48 1.42 -1.42", "Ge -4.13 1.36 -1.36", "Ge -1.36 4.13 -1.36", "Ge -1.36 1.36 -4.13"], "next_state_found": {"method": "HSE06, with r²SCAN's change to the finer mesh in its energy", "higher_by_eV": {"HSE06": 0.07}, "net_spin_μB": 0, "structure": "One H lies between the sites, with 1 Si at 1.60 Å. One Sn lies on a 4-fold site of Ge, with 4 Si at 2.54 Å and 1 H at 2.95 Å. Those two atoms are 2.95 Å apart."}}], "search": {"charges_tried": [-3, -2, -1, 0, 1, 2, 3], "r2SCAN_relaxations_in_the_small_cell": 308, "r2SCAN_relaxations_in_the_main_cell": 28, "HSE06_relaxations": 13}, "host_crystal": {"lattice": "relaxed in r²SCAN", "primitive_cell_Å": ["2.7725 -2.7725 0.0000", "-2.7725 0.0000 -2.7724", "2.7725 2.7725 0.0000"], "atoms_Å": ["Ge 2.7725 2.7725 0.0000", "Si 1.3863 -1.3863 -1.3862"], "static_permittivity_in_r2SCAN_xx_yy_zz": [13.0, 13.0, 13.0], "supercells": {"small": {"atoms": 64, "nearest_image_Å": 11.1}, "main": {"atoms": 216, "nearest_image_Å": 16.6, "matrix": [[3, 6, 3], [3, 0, 3], [3, 0, -3]], "k_point": [0.23, -0.23, -0.25]}, "large": {"atoms": 512, "nearest_image_Å": 22.2}}}, "notes_on_the_results": {"notes_with_values_in_HSE06_unless_they_name_another_method": ["Sn_Ge–H_i(+1) is metastable: in r²SCAN the same atoms are 0.10 eV lower as another defect, which isn't counted and wasn't itself searched. There: One Si lies 0.40 Å from a 4-fold site of Ge, with 1 H at 1.59 Å, 2 Si at 2.32 Å and 1 Sn at 2.53 Å. One Sn lies on a 4-fold site of Si, with 1 Si at 2.53 Å and 3 Ge at 2.57 to 2.58 Å. One H lies between the sites, with 2 Si at 1.59 Å.", "Sn_Ge(0) is metastable: in r²SCAN the same atoms are 0.19 eV lower as another defect, which isn't counted and wasn't itself searched. There: One Si lies on a 4-fold site of Ge, with 3 Si at 2.35 Å and 1 Sn at 2.54 Å. One Sn lies on a 4-fold site of Si, with 1 Si at 2.54 Å and 3 Ge at 2.58 Å. Those two atoms are 2.54 Å apart."]}, "run_times": ["search of many r²SCAN relaxations, four at a time, in the small cell, 10 runs (64 to 65 atoms): 647 to 1,890 s each on 16 vCPUs (AMD EPYC, Intel Xeon).", "r²SCAN relaxation, in the main cell, 29 runs: 5 to 10 s each on one H100.", "HSE06 band edges, in the primitive cell (2 atoms): 12 s on 32 vCPUs (AMD EPYC).", "r²SCAN band edges, in the primitive cell, 2 runs (2 atoms): 7 to 19 s each on 32 vCPUs (AMD EPYC).", "HSE06 relaxation, in the main cell, 14 runs: 10 to 34 s each on one H100.", "r²SCAN single point, in the main cell on 2×2×2 k-points, 16 runs: 7 to 13 s each on one H100.", "r²SCAN single point, in the main cell, 8 runs: 4 to 6 s each on one H100.", "r²SCAN relaxation, in the large cell, 3 runs: 13 to 20 s each on one H100."]}